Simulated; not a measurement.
{"formula": "CaNi5", "space_group": "Imma", "property": "orbital make-up of the electronic states", "method": {"name": "r²SCAN, with Löwdin's projections of the states", "program": "our DFT code", "known_error": "In our tests on 61 crystals, our DFT code and VASP agreed within 0.05 eV on a centre and 1 point on a share nine times in ten, but another choice of orbitals often changes a share by 10 to 60% of itself, and typically moves a centre by 0.1 eV, or by 0.3 for an early metal's d and 0.7 for a metal's p."}, "notes": ["Our DFT code projects the states on free atoms' orbitals, made orthogonal by Löwdin's method, and our own script averages over energy, so counts and shares are approximate.", "A shell's centre is the mean energy of the middle 80% of its filled states, over all its element's atoms, and its marks are the means around their 10% and 90% points. Its count includes its share of the bonds, so a formally empty shell has one too.", "Energies are from the Fermi level, and states are counted down to −12 eV. A shell may have gaps between its marks, so its centre is a mean and needn't be a level. Weight in a distant band can pull a mark far out, and the centre too.", "Densities of states are of both spins, and are converged to about 5%, except beside narrow peaks and in dips. Those at the Fermi level are averaged over about 0.1 eV, so beside a steep edge they take in its tail.", "The rest of the states lies in shells that aren't named, such as most elements' outer s, or in no orbital, as between the atoms. Most metals' empty p shells aren't projected on, so their neighbours' counts and shares take in part of that weight.", "The empty d shell of Ca is projected on for the shares, and not for the counts.", "The d shell of Ca is wide enough to take in part of the neighbours' states, so its weight at the Fermi level can be too high.", "The remaining notes are on the crystal's structure and ground state.", "r²SCAN can give a metal moments that are too large, or that the real one lacks, and can choose the wrong order."], "values": {"filled_shells": {"Ni 3d": {"electrons_per_atom": 8.9, "centre_eV": -1.9, "lower_mark_eV": -3.5, "upper_mark_eV": -0.5}}, "states_at_the_fermi_level_per_eV_per_atom": 0.87, "mean_states_per_eV_per_atom_in_ranges_from_the_fermi_level": {"−1.5 to 0 eV": 2.11, "−0.3 to 0 eV": 1.22, "0 to 0.3 eV": 0.74, "0 to 1.5 eV": 0.55}, "shares_at_the_fermi_level_percent": {"Ni 3d": 84, "Ca 3d": 3, "the rest": 13}, "states_at_the_fermi_level_per_eV_per_atom_of_its_element": {"Ca 3d": 0.16, "Ni 3d": 0.88}}, "structure": {"cell": {"a": 7.777, "b": 8.459, "c": 4.884}, "sites": [["Ca", "4e", 0, 0.25, 0.748], ["Ni", "4c", 0.25, 0.25, 0.25], ["Ni", "8f", 0.251, 0, 0], ["Ni", "8h", 0, 0.0833, 0.2469]], "relaxed_in": "r²SCAN", "starting_structure": "a calculated one from the Materials Project"}, "ground_state": {"method": "r²SCAN", "program": "our DFT code", "energy_above_hull_meV_per_atom": 1, "magnetic_order": "ferromagnetic"}, "notes_on_the_results": {"notes": ["Within 1.5 eV of the Fermi level the density of states, per eV and atom and averaged over about 0.1 eV, is highest (2.86) at −1.15 eV. Within 1.5 eV of the Fermi level it is lowest (0.31) at +1.05 eV.", "The remaining notes are on the crystal's structure and ground state.", "The crystal's structure is within 0.1 Å of space group P6/mmm."]}, "run_times": {"this_property": ["Our DFT code, r²SCAN single point with density of states, 2 runs (12 atoms, 9×9×9 k-mesh, 16×16×16 k-mesh for the density of states, spin-polarised): 2.5 to 3.2 min each on 16 vCPUs (AMD EPYC).", "Of these, the runs added for the analysis of the shells (methods run: r²SCAN) used 52 vCPU-minutes.", "Of these, the runs added for the analysis of the Fermi level (methods run: r²SCAN) used 40 vCPU-minutes.", "A calculation may also rest on runs that weren't added for it."]}}